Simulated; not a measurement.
{"formula": "Zr4CoPdAs2", "space_group": "Pm", "property": "orbital make-up of the electronic states", "method": {"name": "r²SCAN, with Löwdin's projections of the states", "program": "our DFT code", "known_error": "In our tests on 61 crystals, our DFT code and VASP agreed within 0.05 eV on a centre and 1 point on a share nine times in ten, but another choice of orbitals often changes a share by 10 to 60% of itself, and typically moves a centre by 0.1 eV, or by 0.3 for an early metal's d and 0.7 for a metal's p."}, "notes": ["Our DFT code projects the states on free atoms' orbitals, made orthogonal by Löwdin's method, and our own script averages over energy, so counts and shares are approximate.", "A shell's centre is the mean energy of the middle 80% of its filled states, over all its element's atoms, and its marks are the means around their 10% and 90% points. Its count includes its share of the bonds, so a formally empty shell has one too.", "Energies are from the Fermi level, and states are counted down to −12 eV, or −17 for Zr 4d, As 4s and As 4p. A shell may have gaps between its marks, so its centre is a mean and needn't be a level. Weight in a distant band can pull a mark far out, and the centre too.", "Densities of states are of both spins, and are converged to about 5%, except beside narrow peaks and in dips. Those at the Fermi level are averaged over about 0.1 eV, so beside a steep edge they take in its tail.", "The rest of the states lies in shells that aren't named, such as most elements' outer s, or in no orbital, as between the atoms. Most metals' empty p shells aren't projected on, so their neighbours' counts and shares take in part of that weight.", "The remaining notes are on the crystal's structure and ground state.", "r²SCAN puts the magnetic metals Cr, Fe and Co too low in energy beside many of their compounds, so one that has been made can seem unstable, most of all where that element is among its competing phases."], "caution": "The crystal's structure or ground state is in some doubt; see the notes after the results.", "values": {"filled_shells": {"Zr 4d": {"electrons_per_atom": 3.1, "centre_eV": -2.14, "lower_mark_eV": -5.6, "upper_mark_eV": -0.3}, "Co 3d": {"electrons_per_atom": 7.8, "centre_eV": -2.1, "lower_mark_eV": -3.5, "upper_mark_eV": -0.9}, "Pd 4d": {"electrons_per_atom": 9.1, "centre_eV": -4.03, "lower_mark_eV": -5.1, "upper_mark_eV": -2.4}, "As 4s": {"electrons_per_atom": 1.5, "centre_eV": -11.99, "lower_mark_eV": -12.4, "upper_mark_eV": -8.3}, "As 4p": {"electrons_per_atom": 3.8, "centre_eV": -4.06, "lower_mark_eV": -5.8, "upper_mark_eV": -1.4}}, "states_at_the_fermi_level_per_eV_per_atom": 0.54, "mean_states_per_eV_per_atom_in_ranges_from_the_fermi_level": {"−1.5 to 0 eV": 0.79, "−0.3 to 0 eV": 0.65, "0 to 0.3 eV": 0.54, "0 to 1.5 eV": 0.6}, "shares_at_the_fermi_level_percent": {"Zr 4d": 68, "Co 3d": 13, "As 4p": 4, "Pd 4d": 4, "As 4s": 1, "the rest": 11}, "states_at_the_fermi_level_per_eV_per_atom_of_its_element": {"Zr 4d": 0.74, "Co 3d": 0.55, "Pd 4d": 0.18, "As 4s": 0.011, "As 4p": 0.093}}, "structure": {"cell": {"a": 5.393, "b": 3.778, "c": 7.71, "beta": 110.09}, "sites": [["Zr", "1a", 0, 0, 0], ["Zr", "1a", 0.4788, 0, 0.5093], ["Zr", "1b", 0.0696, 0.5, 0.6628], ["Zr", "1b", 0.5485, 0.5, 0.1342], ["Co", "1a", 0.4024, 0, 0.8767], ["Pd", "1b", 0.1411, 0.5, 0.2812], ["As", "1a", 0.8907, 0, 0.3775], ["As", "1b", 0.6352, 0.5, 0.7875]], "relaxed_in": "r²SCAN", "starting_structure": "a calculated one from the Open Quantum Materials Database"}, "ground_state": {"method": "r²SCAN", "program": "our DFT code", "energy_above_hull_meV_per_atom": 62, "magnetic_order": "antiferromagnetic"}, "notes_on_the_results": {"notes": ["Within 1.5 eV of the Fermi level the density of states, per eV and atom and averaged over about 0.1 eV, is highest (1.28) at the lower end of that range. Within 1.5 eV of the Fermi level it is lowest (0.51) at +0.25 eV.", "The remaining notes are on the crystal's structure and ground state.", "Only some starts reach its moments, and DFT often gives such a metal moments that the real one lacks, so this one's may not be real."]}, "run_times": {"this_property": ["Our DFT code, r²SCAN single point with density of states (16 atoms, 180 k-points, 1,089-point k-mesh for the density of states, spin-polarised): 19 min on 16 vCPUs (Intel Xeon)."]}}